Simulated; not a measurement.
{"formula": "SnSO4", "space_group": "P-1", "property": "electric field gradients and quadrupole couplings", "method": {"name": "r²SCAN+rVV10", "program": "dft", "known_error": "In our tests on 74 crystals, 83 quadrupole couplings of various elements lay typically 10% from the measured ones, and within 25% four times in five, though small ones can be far off."}, "notes": ["The gradients are for atoms at rest. Vzz is the tensor's principal value of largest size. A coupling is the size of eQVzz/h, for the isotope's tabulated quadrupole moment Q (Stone, IAEA, INDC(NDS)-0833, 2021). A site's number counts its element's sites in the structure's order.", "Spin–orbit coupling is left out, which can move the gradients at and beside Sn. In our tests it moved some heavy elements' by next to nothing, and Bi's in Bi₂Se₃ by over half.", "The remaining notes are on the crystal's structure and ground state.", "The gap in r²SCAN+rVV10 is typically 20 to 30% too narrow, by our tests."], "structure": {"cell": {"a": 4.79, "b": 4.966, "c": 7.246, "alpha": 96.71, "beta": 100.67, "gamma": 88.03}, "sites": [["Sn", "2i", 0.2298, 0.6949, 0.6991], ["S", "2i", 0.257, 0.8122, 0.191], ["O", "2i", 0.0346, 0.1766, 0.7708], ["O", "2i", 0.2642, 0.6764, 0.9999], ["O", "2i", 0.359, 0.0962, 0.2096], ["O", "2i", 0.4431, 0.6576, 0.3305]], "relaxed_in": "r²SCAN+rVV10", "starting_structure": "a calculated one from the Materials Project"}, "values": {"sites": {"Sn": {"Vzz_1e21_V_per_m2": -16.4, "asymmetry": 0.15}, "S": {"Vzz_1e21_V_per_m2": -1.51, "asymmetry": 0.62, "isotope": "33S", "quadrupole_coupling_size_MHz": 2.53, "highest_NQR_line_MHz": 1.35}, "O1": {"Vzz_1e21_V_per_m2": 13.0, "asymmetry": 0.23, "Vzz_axis": "towards a neighbouring S", "isotope": "17O", "quadrupole_coupling_size_MHz": 8.06, "highest_NQR_line_MHz": 2.39}, "O2": {"Vzz_1e21_V_per_m2": 15.2, "asymmetry": 0.12, "Vzz_axis": "towards a neighbouring S", "isotope": "17O", "quadrupole_coupling_size_MHz": 9.38, "highest_NQR_line_MHz": 2.81}, "O3": {"Vzz_1e21_V_per_m2": 14.2, "asymmetry": 0.23, "Vzz_axis": "towards a neighbouring S", "isotope": "17O", "quadrupole_coupling_size_MHz": 8.82, "highest_NQR_line_MHz": 2.62}, "O4": {"Vzz_1e21_V_per_m2": 13.9, "asymmetry": 0.23, "Vzz_axis": "towards a neighbouring S", "isotope": "17O", "quadrupole_coupling_size_MHz": 8.59, "highest_NQR_line_MHz": 2.55}}}, "ground_state": {"method": "r²SCAN+rVV10", "program": "dft", "energy_above_hull_meV_per_atom": 72, "magnetic_order": "none"}, "notes_on_the_results": {"notes": ["By Löwdin's projections, O2's p orbital along the axis of Vzz holds 1.42 electrons, and the two across it 1.80 each on average; O3's p orbital along the axis of Vzz holds 1.43 electrons, and the two across it 1.79 each on average; O4's p orbital along the axis of Vzz holds 1.43 electrons, and the two across it 1.78 each on average. These counts move charge from anions to cations, so they compare only between sites with like neighbours, and to about 0.03 electron. In our tests such counts followed large changes of a gradient, but not always those of about 10%.", "The remaining notes are on the crystal's structure and ground state.", "The crystal's relaxation began in space group P-1 with 24 atoms in the primitive cell, and ended within 0.03 Å of a smaller cell in that group.", "Another structure of this formula, a measured one (COD 2106908) in space group Pnma, lies 18 meV per atom below the crystal."]}, "run_times": {"this_property": ["r²SCAN+rVV10 single point with electric field gradients (12 atoms, 240 k-points): 8 s on 16 vCPUs (AMD EPYC).", "r²SCAN+rVV10 single point (12 atoms, 240 k-points): 9 s on 16 vCPUs (AMD EPYC).", "Together these used 4.5 vCPU-minutes."]}}